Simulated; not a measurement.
{"defect": "a dangling bond on Si, backed by three N", "passivant": "P in place of the Si", "place": "2.3 Å into the amorphous Si₃N₄ from interface 1, Si₃N₄ under SiO₂", "stack": "SiO₂ on Si₃N₄ (model 2)", "series": ["one dangling bond's passivants (at H101, a dangling bond on Si, backed by three N) in a stack of SiO₂ on Si₃N₄ (model 2), by the passivant"], "model": "The clean cell has 264 atoms and is 11.3 × 11.3 Å in the plane. It repeats 14 Å of amorphous Si₃N₄ and 12 Å of amorphous SiO₂, with no vacuum. The two glasses are one small, fully bonded network, of about 2.8 g/cm³ in the nitride and 2.3 in the oxide. 11% of the nitride's atoms are H, which its band edges and permittivity leave out. The cell is one of 48 networks that were annealed by switching bonds under a model of springs, with 17 H atoms on chosen sorts of site. The learned potential PET-MAD relaxed the lowest, and r²SCAN chose among eight for a low energy, a clean gap and a usual density. The cell was aged until 47 anneals and pushes with PET-MAD proposed nothing that r²SCAN put 0.01 eV lower. r²SCAN then relaxed its atoms and its period. A real interface has many local structures, and this is only one.", "method": "Plane-wave PAW DFT in our DFT code, with waves that fade out about a cutoff of 510 eV and end at 561, the one k-point (¼, ¼, ¼) and 0.01 eV of Gaussian smearing. The meta-GGA r²SCAN and the screened hybrid HSE06 each relaxed all the atoms, at a fixed lattice. The learned potential PET-MAD, which knows no charge, relaxed 12 starts of the bare defect and 14 with the passivant, and proposed their forms. Rough neutral single points, and then the relaxed states' orbitals, suggested which charges could be stable with the Fermi level between about -0.2 and 4.7 eV on HSE06's scale below. No charge past ±4 was tried, nor past ±2 in a cell that differs from the clean one only by an O atom or an added H. r²SCAN relaxed the likeliest forms, and any that were built by rule, with the charge +1, 0 or −1 when bare and +2, +1, 0, −1 or −2 with the passivant. HSE06 relaxed the lowest of them, and further starts. Each charge's lowest state was then solved again with a free spin and a search for lower electronic states. A charge counts only if it stays at the defect, and its periodic images are removed by this study's own solution of Komsa and Pasquarello's model for layered dielectrics. The single points are only of the charges that HSE06 holds. So small a cell can't show a shallow level. A layer's band edges are calculated apart, in the same functional on a k-mesh, and lined up by the potential at its inner atoms. They are the bulk material's, and lack a thin layer's confinement, though a monolayer's are those of the lone sheet. A crystal's have r²SCAN's shift from spin–orbit coupling, which nothing else has, and a glass's lie in the tails of its bands. No energy has vibrations or temperature.", "known_errors": "Against 10 measured activation energies of H₂'s reaction with dangling bonds and of the H's loss, with zero-point terms, HSE06 was 0.35 eV off on average (16% of their size). That missed our marks, but beat predicting no change between like cases. The others' mean misses were: HISS 0.36 eV (17%), r²SCAN 0.39 eV (18%). At the Si and Ge of a channel, its barriers counted from H₂ in the gas were on average 0.33 eV too low (21%), and its energies to free an H atom 0.48 eV too high (18%). Some of the measured barriers count from H₂ dissolved in the oxide, which could move that first error by 0.1 eV (6%) either way. Those are all in Si, SiGe, SiC or SiO₂, and no other material's, passivant's or step's energy was checked. r²SCAN's anharmonic X–H stretches were on average 2.6% from 12 measured ones, some of them on free surfaces. That failed our check, as it did no better between like cases than predicting no change. Against 10 measured levels of dangling bonds at Si and SiC under SiO₂, HSE06 was 0.58 eV off on average (28% of the gap). That failed our check, as it did no better between like cases than predicting no change. On Si its +1/0 levels were on average 0.31 eV too low (28%), and its 0/−1 levels 0.13 eV too high (12%). On SiC those of a C adatom over a second-layer C, which may not be the measured centre, were 2.01 eV too high (62%). Against 46 measured levels of main-group defects in bulk crystals, placed in the middle of such stacks' channels, HSE06 gave a value for 43, and was 0.13 eV off on average (7% of the gap). That missed our marks, but beat predicting no change between like cases. Against 24 measured levels of transition metals placed likewise, HSE06 was 0.18 eV off on average (13% of the gap). That passed our check. Against 9 measured levels in insulators, which are less surely assigned, HSE06 gave a value for 7, and was 0.54 eV off on average (8% of the insulator's calculated gap), mostly too low. That missed our marks, but beat predicting no change between like cases. Against 36 measured valence offsets at insulators, HSE06 was 0.73 eV off on average (36% of their size), mostly too low. That missed our marks, but beat predicting no change between like cases. HSE06's isotropic hyperfine couplings were a median of 22% from 9 measured ones. That missed our marks, but beat predicting no change between like cases. This stack's HSE06 barrier for holes from amorphous Si₃N₄ into amorphous SiO₂, as a mean over its interfaces, is 0.03 eV (1%) over one laboratory's measurement. At the nitride's K centre (a dangling bond on Si with three N behind it), HSE06 had the neutral's spin on that Si, as measured, at 6 of 6 sites, and the measured negative U at 2 of 6 sites (with no value at 1). The mean of its two levels was 1.22 eV too low (27% of the gap). This is no independent check. A 4×4 k-mesh moved r²SCAN's formation energies of seven defects by up to 0.03 eV (about 1%) in a stack on Si that is 12 Å wide, and a Si vacancy's by 0.18 eV (about 5%) in one of 11 Å. The search for forms had one round unless the method says two, and it can miss a lower one, above all in a glass. After one round, a harder search put some charge over 0.1 eV lower in r²SCAN in 18 of 70 random defects, by 0.55 eV on average (19% of those formation energies) and up to 1.3. After two, a third round did so in 8 of 50 others, by 0.47 eV on average (23% of those formation energies) and up to 1.0. A state with fewer than two unpaired electrons had our DFT code's light search for lower electronic states, and its standard one lowered none of 180 such states. In 139 defects, VASP's r²SCAN levels on the same structures differed by 0.02 eV on average (0.8% of the first layer's HSE06 gap). In 73 cases drawn at random, a wider search from another seed found a passivated form over 0.1 eV lower in r²SCAN for 21, by up to 3.44 eV (74% of its binding energy). In 69 cases, VASP's r²SCAN binding energy on the same structures differed by 0.03 eV on average (0.5%).", "notes": ["Where a charge has rebonded, that goes into its binding and reaction energies too.", "With the passivant: In HSE06's charge −2 every held start rebonded, so that the defect left the site at which it was made, or spread into the glass. A level to a charge that stayed includes that rearrangement, which needn't be undone when the carrier returns.", "With the passivant: In HSE06's charge −2 one of the stack's own H atoms has left its bond (N84–H85), which makes another defect. Its energy and levels include that reaction.", "With the passivant: A level within about 1 eV of an edge of amorphous Si₃N₄ may be that of a carrier which the glass traps by itself, beside the defect.", "With the passivant: In charge −1 it lies 3.4 Å into the amorphous Si₃N₄ from interface 1, Si₃N₄ under SiO₂.", "With the passivant: In charge −2 it lies 3.5 Å into the amorphous Si₃N₄ from interface 1, Si₃N₄ under SiO₂."], "conventions": "Edges, levels and orbitals count from each functional's own valence edge of amorphous Si₃N₄, where that layer comes nearest to the bare defect. A built-in field makes that edge vary with depth, which moves any energy that changes the charge. A binding energy is what it takes to remove the passivant, and a reaction energy is negative where passivation gives energy off. A solid element has its r²SCAN structure, a dense k-mesh, and no spin unless it's Cr, Mn, Fe, Co or Ni. An energy at an edge or at mid-gap has the Fermi level there in amorphous Si₃N₄, and each defect in its lowest held charge. Atoms keep their numbers in the clean stack, added ones follow those, and z runs across the layers. Each near atom is at its periodic image nearest the defect, so a bond may cross the cell's edge. An IAO charge is an atom's charge in our DFT code's intrinsic atomic orbitals.", "band_edges_eV": {"HSE06": {"amorphous Si₃N₄": {"valence": 0.0, "conduction": 4.44}, "amorphous SiO₂": {"valence": -2.75, "conduction": 4.72}}, "HISS": {"amorphous Si₃N₄": {"valence": 0.0, "conduction": 5.27}, "amorphous SiO₂": {"valence": -2.96, "conduction": 5.58}}, "TASK": {"amorphous Si₃N₄": {"valence": 0.0, "conduction": 4.51}, "amorphous SiO₂": {"valence": -2.68, "conduction": 5.82}}, "r²SCAN": {"amorphous Si₃N₄": {"valence": 0.0, "conduction": 3.55}, "amorphous SiO₂": {"valence": -2.52, "conduction": 3.84}}}, "reaction_energy_at_mid-gap_eV": {"exchanging atoms with black P and Si": {"HSE06": 0.19, "HISS": 0.27, "r²SCAN": 0.37}}, "effect on the gap of amorphous Si₃N₄": {"bare, it has a deep level in the gap; with the passivant, it has a deep level in the gap, with a charge that has rebonded": ["HSE06", "HISS", "TASK", "r²SCAN"]}, "lowest_held_charges_as_the_Fermi_level_rises_through_that_gap": {"bare": {"HSE06": ["+1", "0", "−1"], "HISS": ["+1", "0", "−1"], "TASK": ["+1", "0", "−1"], "r²SCAN": ["+1", "0", "−1"]}, "passivated": {"HSE06": ["+1", "0", "−2"], "HISS": ["+1", "0", "−2"], "TASK": ["0", "−2"], "r²SCAN": ["0", "−2"]}}, "charge_transition_levels_eV": {"bare": {"+1/0": {"HSE06": 1.39, "HISS": 1.82, "TASK": 0.89, "r²SCAN": 0.67}, "0/−1": {"HSE06": 2.69, "HISS": 3.33, "TASK": 2.51, "r²SCAN": 2.12}}, "passivated": {"+1/0": {"HSE06": 0.11, "HISS": 0.6, "TASK": -0.29, "r²SCAN": -0.42}, "0/−1, which are never the lowest together in HSE06": {"HSE06": 3.5, "HISS": 4.05, "TASK": 2.74, "r²SCAN": 2.66}, "0/−2": {"HSE06": 3.18, "HISS": 3.77, "TASK": 2.56, "r²SCAN": 2.47}, "−1/−2, which are never the lowest together in HSE06": {"HSE06": 2.87, "HISS": 3.48, "TASK": 2.39, "r²SCAN": 2.28}}}, "agreement_of_the_functionals": {"all_give_the_reaction_with_the_elements_one_sign": true}, "bare_at_mid-gap_in_HSE06": [{"charge": "0", "net_spin_moment_mu_B": 1, "atoms": [{"atom": "Si100", "bonds_angstrom": {"N30": 1.714, "N32": 1.779, "N62": 1.78}, "bond_angles_degrees": [97.9, 101.7, 113.3], "iao_charge": 1.12, "iao_charge_in_the_clean_stack": 1.27}], "largest_move_of_a_host_atom_angstrom": {"within 5 Å": 0.03, "beyond": 0.01}, "hirshfeld_spins": {"Si100": 0.63}, "hyperfine_couplings_MHz": [{"atom": "Si100", "isotope": "Si-29", "isotropic": -1200.6, "principal_values": [-1326.8, -1137.8, -1137.2]}, {"atom": "O219", "isotope": "O-17", "isotropic": -30.7, "principal_values": [-45.0, -23.6, -23.6]}, {"atom": "N32", "isotope": "N-14", "isotropic": 21.5, "principal_values": [18.6, 18.7, 27.2]}, {"atom": "N62", "isotope": "N-14", "isotropic": 21.3, "principal_values": [18.4, 18.6, 26.9]}], "localised_orbitals": [{"eV": 0.47, "spin": "up", "filling": 1.0, "share_on_the_near_atoms": 0.92, "largest_shares": {"Si100": 0.54}}, {"eV": 3.54, "spin": "down", "filling": 0.0, "share_on_the_near_atoms": 0.91, "largest_shares": {"Si100": 0.55}}], "included_correction_for_periodic_images_eV": 0.0}], "passivated_in_HSE06": [{"charge": "+1", "net_spin_moment_mu_B": 1, "atoms": [{"atom": "P265", "bonds_angstrom": {"N30": 1.62, "N62": 1.663, "N32": 1.67}, "bond_angles_degrees": [102.3, 105.2, 116.6], "iao_charge": 1.43}], "new_bonds_angstrom": {"N30–P265": 1.62, "N32–P265": 1.67, "N62–P265": 1.66}, "largest_move_of_a_host_atom_angstrom": {"within 5 Å": 0.14, "beyond": 0.08}, "hirshfeld_spins": {"P265": 0.54, "N62": 0.1, "N32": 0.1}, "hyperfine_couplings_MHz": [{"atom": "P265", "isotope": "P-31", "isotropic": 2331.2, "principal_values": [2138.2, 2149.0, 2706.4]}, {"atom": "N32", "isotope": "N-14", "isotropic": 23.3, "principal_values": [17.4, 17.5, 35.0]}, {"atom": "N62", "isotope": "N-14", "isotropic": 21.0, "principal_values": [14.9, 15.2, 33.0]}, {"atom": "O219", "isotope": "O-17", "isotropic": -16.1, "principal_values": [-32.2, -8.1, -8.1]}], "localised_orbitals": [{"eV": 0.89, "spin": "down", "filling": 0.0, "share_on_the_near_atoms": 0.93, "largest_shares": {"P265": 0.51, "N62": 0.1, "N32": 0.1}}], "included_correction_for_periodic_images_eV": 0.14}, {"charge": "0", "net_spin_moment_mu_B": 0, "atoms": [{"atom": "P265", "bonds_angstrom": {"N30": 1.68, "N62": 1.777, "N32": 1.785}, "bond_angles_degrees": [95.8, 97.8, 103.8], "iao_charge": 1.01}], "new_bonds_angstrom": {"N30–P265": 1.68, "N32–P265": 1.79, "N62–P265": 1.78}, "largest_move_of_a_host_atom_angstrom": {"within 5 Å": 0.1, "beyond": 0.03}, "localised_orbitals": [{"eV": -0.34, "spin": "both", "filling": 1.0, "share_on_the_near_atoms": 0.79, "largest_shares": {"P265": 0.37, "N62": 0.12, "N32": 0.09}}], "included_correction_for_periodic_images_eV": 0.0, "near_atoms_angstrom": {"P265": [0.0, 0.0, 0.0], "N30": [0.44, 1.61, 0.17], "N62": [1.56, -0.55, -0.65], "N32": [0.07, -0.46, 1.72], "O219": [-0.12, -2.47, 0.31], "Si124": [1.43, -2.18, -0.22], "Si188": [-0.88, 2.65, 0.44], "Si134": [2.0, 1.92, 0.73], "Si158": [-0.35, -2.13, 1.93], "H97": [-0.44, 2.31, -1.74], "Si163": [1.03, 0.35, 2.94], "N3": [-2.41, 2.02, -0.15], "H85": [0.92, 0.66, -3.09], "Si149": [3.14, 0.13, -1.13], "N40": [2.17, 1.44, 2.36], "N31": [3.37, 1.49, -0.15], "N39": [-1.53, 2.7, 2.08]}}, {"charge": "−1", "net_spin_moment_mu_B": 1, "atoms": [{"atom": "P265", "bonds_angstrom": {"N30": 1.696, "N62": 1.715}, "bond_angles_degrees": [98.2], "iao_charge": 0.66}], "new_bonds_angstrom": {"N30–P265": 1.7, "N62–P265": 1.72}, "largest_move_of_a_host_atom_angstrom": {"within 5 Å": 0.55, "beyond": 0.29}, "hirshfeld_spins": {"P265": 0.6}, "hyperfine_couplings_MHz": [{"atom": "P265", "isotope": "P-31", "isotropic": 191.6, "principal_values": [-123.6, -90.3, 788.5]}, {"atom": "Si124", "isotope": "Si-29", "isotropic": -29.7, "principal_values": [-34.4, -27.6, -27.1]}, {"atom": "H85", "isotope": "H-1", "isotropic": -11.8, "principal_values": [-26.0, -20.9, 11.5]}, {"atom": "N84", "isotope": "N-14", "isotropic": 15.7, "principal_values": [13.9, 14.0, 19.1]}], "localised_orbitals": [{"eV": 1.66, "spin": "up", "filling": 1.0, "share_on_the_near_atoms": 0.92, "largest_shares": {"P265": 0.5, "N30": 0.12, "H85": 0.08}}, {"eV": 4.12, "spin": "down", "filling": 0.0, "share_on_the_near_atoms": 0.92, "largest_shares": {"P265": 0.51, "H85": 0.1, "N30": 0.08}}], "included_correction_for_periodic_images_eV": 0.09}, {"charge": "−2", "net_spin_moment_mu_B": 0, "atoms": [{"atom": "P265", "bonds_angstrom": {"H85": 1.405, "N62": 1.716, "N30": 1.727}, "bond_angles_degrees": [92.7, 97.4, 99.2], "iao_charge": 0.71}, {"atom": "N84", "bonds_angstrom": {"Si96": 1.646, "Si171": 1.656, "Si177": 1.996}, "bond_angles_degrees": [86.0, 86.1, 148.1], "iao_charge": -1.19, "iao_charge_in_the_clean_stack": -1.05}, {"atom": "H85", "bonds_angstrom": {"P265": 1.405}, "iao_charge": -0.04, "iao_charge_in_the_clean_stack": 0.32}], "new_bonds_angstrom": {"N30–P265": 1.73, "N62–P265": 1.72, "N84–Si177": 2.0, "H85–P265": 1.4}, "broken_bonds_angstrom": {"N84–H85": 2.06}, "largest_move_of_a_host_atom_angstrom": {"within 5 Å": 0.84, "beyond": 0.72}, "included_correction_for_periodic_images_eV": 0.4}], "higher_forms_with_the_passivant": {"charge −1": {"r²SCAN": [{"eV_higher": 0.22, "net_spin_moment_mu_B": 1, "new_bonds_angstrom": {"N30–P265": 1.72, "N32–P265": 1.74, "N62–Si134": 1.93}}]}}, "charges_tried_and_not_held_with_the_passivant": {"r²SCAN": {"+2": "a hole lay in the stack's own filled states, wholly or in part"}}, "run_times": ["r²SCAN relaxation in our DFT code, 8 runs (263 to 264 atoms): 46 to 186 s each on 16 vCPUs (AMD EPYC, Intel Xeon).", "search of the defect's forms with the learned potential PET-MAD, 2 runs (263 atoms): 219 to 674 s each on 16 vCPUs (AMD EPYC).", "r²SCAN single point with a search for lower states in our DFT code, 4 runs (263 to 264 atoms): 84 to 254 s each on 16 vCPUs (AMD EPYC, Intel Xeon).", "r²SCAN rough single points on the proposed forms in our DFT code, 3 runs (263 atoms): 53 to 88 s each on 16 vCPUs (AMD EPYC, Intel Xeon, Intel Xeon 6975P-C).", "HSE06 relaxation in our DFT code, 4 runs (263 to 264 atoms): 16 to 22 s each on one H200.", "HSE06 single point with a search for lower states in our DFT code, 5 runs (263 to 264 atoms): 29 to 34 s each on one H100.", "HSE06 single point with a search for lower states in our DFT code, 3 runs (263 atoms): 28 to 47 s each on one H200.", "HISS single point with a search for lower states in our DFT code, 4 runs (263 to 264 atoms): 40 to 77 s each on one H200.", "TASK single point with a search for lower states in our DFT code, 4 runs (263 to 264 atoms): 91 to 308 s each on 16 vCPUs (AMD EPYC, Intel Xeon).", "r²SCAN relaxation in our DFT code, 14 runs (263 to 264 atoms): 11 to 36 s each on one H100.", "r²SCAN single point with a search for lower states in our DFT code, 4 runs (263 atoms): 11 to 16 s each on one H100.", "HSE06 relaxation in our DFT code, 5 runs (263 atoms): 15 to 39 s each on one H100.", "HISS single point with a search for lower states in our DFT code, 4 runs (263 atoms): 44 to 45 s each on one H100.", "TASK single point with a search for lower states in our DFT code, 4 runs (263 atoms): 11 to 14 s each on one H100."]}